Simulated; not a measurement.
{"formula": "Na5Ce3O8", "space_group": "R-3m", "property": "plasma frequency and Fermi velocity", "method": {"name": "r²SCAN+U (U = 1 eV on Ce)", "program": "The DFT code and BoltzTraP2 26.3.1", "known_error": "In our tests on 28 metals, its plasma frequencies missed the measured ones by 13% in the median and were mostly too high, most of all in the magnets Fe and FeSn, at 1.7 and 2.6 times the measured."}, "notes": ["BoltzTraP2 interpolated the bands from 264 irreducible k-points. The sums over the Fermi surface are at 300 K, without spin–orbit coupling. The plasma frequency is Drude's, unscreened. All electrons are taken to have one mean free path λ, which isn't calculated. Correlations that make electrons heavier are left out.", "These figures depend on the U, and this method can leave a real Mott insulator metallic.", "These are the figures of the magnetic order that is given, and can change much with that order.", "Where Ce's 4f states lie at the Fermi level, their correlation can make the real velocity and plasma frequency far lower.", "The remaining notes are on the crystal's structure and ground state.", "r²SCAN+U can choose the wrong magnetic order, or give one to a crystal that really has none."], "caution": "Some of these results are doubtful; see the notes after them.", "values": {"plasma_frequency_eV": 0.29, "rms_fermi_velocity_1e5_m_per_s": 0.3, "resistivity_times_mean_free_path_1e-16_ohm_m2": 184, "lowest_plasma_frequency_eV": 0.05, "highest_plasma_frequency_eV": 0.36, "resistivity_times_mean_free_path_along_best_axis_1e-16_ohm_m2": 124, "resistivity_times_mean_free_path_along_worst_axis_1e-16_ohm_m2": null, "spin_polarisation_of_current_percent": 100}, "structure": {"cell": {"a": 7, "c": 16.446}, "sites": [["Na", "3a", 0, 0, 0], ["Na", "3b", 0, 0, 0.5], ["Na", "9d", 0.5, 0, 0.5], ["Ce", "9e", 0.5, 0, 0], ["O", "6c", 0, 0, 0.2585], ["O", "18h", 0.1545, 0.8455, 0.595]], "relaxed_in": "r²SCAN+U (U = 1 eV on Ce)", "starting_structure": "a calculated one from the Alexandria database"}, "ground_state": {"method": "r²SCAN+U", "program": "dft", "energy_above_hull_meV_per_atom": 32, "magnetic_order": "ferromagnetic", "kind_of_order_is_decided_in_this_method": false}, "notes_on_the_results": {"notes": ["The plasma frequency is 0.36 eV in the ab plane and 0.05 along c, with a root mean square of 0.29.", "The resistivity times λ is 124 × 10⁻¹⁶ Ω m² in the ab plane and 5500 along c, with a harmonic mean of 184. A product of over 999 isn't given as a value, since it is only rough, and the k-mesh's noise can make it far too low.", "The mean plasma frequency is 0.29 eV for the majority spin and 0.00 eV for the minority spin, which add in squares. In these sums the two spins have 0.52 and 0.00 states per eV and atom. With one relaxation time, the current's spin polarisation is 100%, in favour of the majority spin.", "A plasma frequency under 0.2 eV may be mostly the k-mesh's noise.", "The remaining notes are on the crystal's structure and ground state.", "The magnetic order is undecided, since the lowest states are too close to rank with confidence.", "The crystal comes out as a metal with its U, which suits insulators: a U favours moments, and an order of charges or orbitals that would open a gap can be missed."]}, "run_times": {"this_property": ["r²SCAN+U single point with band energies, 5 runs (16 atoms, 484 k-points, spin-polarised): from 32 s (bands at 111 k-points) to 81 s (bands at 264 k-points) on 16 vCPUs, summing to 4.5 min.", "BoltzTraP2, band interpolation and Boltzmann transport, 3 runs (16 atoms, 3 bands): from 2 s (264 irreducible k-points) to 4 s (44 irreducible k-points) on 4 vCPUs (AMD EPYC), summing to 9 s.", "Together these used 72 vCPU-minutes."]}}